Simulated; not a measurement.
{"formula": "AlMo4Se8", "space_group": "F-43m", "property": "effective masses", "method": {"name": "r²SCAN without spin–orbit coupling or phonons, as the bare bands' conductivity masses, averaged over each edge's carriers at 300 K", "program": "The DFT code and BoltzTraP2 26.3.1"}, "notes": ["The distance to the next band is the least at one k-point, among the states within 0.1 eV of the edge.", "The masses are averaged over magnetic domains.", "A density-of-states mass is that of one band with both spins which would hold as many carriers.", "The moments are held in their order, which a real crystal may have lost at 300 K. Another order, even of nearly the same energy, can halve or double a heavy mass.", "The remaining notes are on the crystal's structure and ground state.", "r²SCAN can choose the wrong magnetic order, or give one to a crystal that really has none."], "caution": "Some of these results are doubtful; see the notes after them.", "structure": {"cell": {"a": 10.252}, "sites": [["Al", "4a", 0, 0, 0], ["Mo", "16e", 0.4007, 0.4007, 0.4007], ["Se", "16e", 0.1353, 0.1353, 0.1353], ["Se", "16e", 0.6351, 0.6351, 0.6351]], "relaxed_in": "r²SCAN", "starting_structure": "a calculated one, made by putting other elements into a structure from the Materials Project or the Crystallography Open Database and relaxing it with the learned potential PET-OMat"}, "values": {"electron_mass_mₑ": 9.8, "electron_density_of_states_mass_mₑ": 6.6, "effective_density_of_conduction_states_at_300_K_per_cm3": 4.3e+20, "conduction_bottom_at": "Γ", "distance_to_the_next_conduction_band_of_its_spin_eV": 0.9, "distance_to_the_conduction_bottom_of_the_other_spin_eV": 0.8, "hole_mass_mₑ": 4.2, "hole_density_of_states_mass_mₑ": 4.0, "effective_density_of_valence_states_at_300_K_per_cm3": 2e+20, "valence_top_at": "X", "distance_to_the_next_valence_band_of_its_spin_eV": 0.12, "distance_to_the_valence_top_of_the_other_spin_eV": 0.14}, "ground_state": {"method": "r²SCAN", "program": "dft", "energy_above_hull_meV_per_atom": 8, "magnetic_order": "ferromagnetic", "kind_of_order_is_decided_in_this_method": false}, "notes_on_the_results": {"notes": ["HSE06 puts the conduction bottom at X, so the electrons' masses may differ from these.", "The gap of these bands, 0.29 eV, is well under HSE06's, 0.90, but HSE06 can overstate the gaps of such compounds, so either may be the nearer.", "The real crystal may be a metal, without these band edges.", "The remaining notes are on the crystal's structure and ground state.", "The magnetic order is undecided, since the lowest states are too close to rank with confidence.", "A distortion to a lower symmetry strains the crystal by up to 0.9% and shifts atoms by up to 0.05 Å, which is averaged out in the structure that is given.", "In r²SCAN, a gap as narrow as this crystal's is often half the real one, or less."], "on_the_method": {"known_error": "We have no test on magnets or on bands as narrow as its electrons' and holes', whose masses depend strongly on the functional, and whose real carriers often hop as small polarons."}}, "run_times": {"this_property": ["r²SCAN single point with band energies, 5 runs (13 atoms, 144 k-points, spin-polarised): from 19 s (bands at 38 k-points) to 3.0 min (bands at 320 k-points) on 16 vCPUs, summing to 6.9 min.", "BoltzTraP2, band interpolation and Boltzmann transport (13 atoms, 6 bands, 321 irreducible k-points): 5 s on 4 vCPUs (AMD EPYC).", "Together these used 1.8 vCPU-hours."]}}